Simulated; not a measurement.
{"formula": "Sr2Rh4GaSn3", "space_group": "P-4m2", "property": "orbital make-up of the electronic states", "method": {"name": "r²SCAN, with Löwdin's projections of the states", "program": "our DFT code", "known_error": "In our tests on 61 crystals, our DFT code and VASP agreed within 0.05 eV on a centre and 1 point on a share nine times in ten, but another choice of orbitals often changes a share by 10 to 60% of itself, and typically moves a centre by 0.1 eV, or by 0.3 for an early metal's d and 0.7 for a metal's p."}, "notes": ["Our DFT code projects the states on free atoms' orbitals, made orthogonal by Löwdin's method, and our own script averages over energy, so counts and shares are approximate.", "A shell's centre is the mean energy of the middle 80% of its filled states, over all its element's atoms, and its marks are the means around their 10% and 90% points. Its count includes its share of the bonds, so a formally empty shell has one too.", "Energies are from the Fermi level, and states are counted down to −12 eV, or −17 for Ga 4s, Ga 4p, Sn 5s and Sn 5p. A shell may have gaps between its marks, so its centre is a mean and needn't be a level. Weight in a distant band can pull a mark far out, and the centre too.", "Densities of states are of both spins, and are converged to about 5%, except beside narrow peaks and in dips. Those at the Fermi level are averaged over about 0.1 eV, so beside a steep edge they take in its tail.", "The rest of the states lies in shells that aren't named, such as most elements' outer s, or in no orbital, as between the atoms. Most metals' empty p shells aren't projected on, so their neighbours' counts and shares take in part of that weight.", "The empty d shell of Sr is projected on for the shares, and not for the counts.", "The d shell of Sr is wide enough to take in part of the neighbours' states, so its weight at the Fermi level can be too high.", "These states are calculated without spin–orbit coupling, which would split Sn 5p."], "values": {"filled_shells": {"Rh 4d": {"electrons_per_atom": 8.6, "centre_eV": -2.38, "lower_mark_eV": -4.0, "upper_mark_eV": -1.2}, "Ga 4s": {"electrons_per_atom": 1.3, "centre_eV": -6.43, "lower_mark_eV": -8.7, "upper_mark_eV": -2.3}, "Ga 4p": {"electrons_per_atom": 2.1, "centre_eV": -3.0, "lower_mark_eV": -7.0, "upper_mark_eV": -0.4}, "Sn 5s": {"electrons_per_atom": 1.4, "centre_eV": -7.91, "lower_mark_eV": -9.0, "upper_mark_eV": -3.7}, "Sn 5p": {"electrons_per_atom": 2.8, "centre_eV": -3.06, "lower_mark_eV": -4.8, "upper_mark_eV": -0.7}}, "states_at_the_fermi_level_per_eV_per_atom": 0.49, "mean_states_per_eV_per_atom_in_ranges_from_the_fermi_level": {"−1.5 to 0 eV": 0.54, "−0.3 to 0 eV": 0.47, "0 to 0.3 eV": 0.5, "0 to 1.5 eV": 0.52}, "shares_at_the_fermi_level_percent": {"Rh 4d": 38, "Sn 5p": 25, "Sr 4d": 15, "Ga 4p": 10, "Sn 5s": 3, "Ga 4s": 1, "the rest": 7}, "states_at_the_fermi_level_per_eV_per_atom_of_its_element": {"Sr 4d": 0.38, "Rh 4d": 0.46, "Ga 4s": 0.07, "Ga 4p": 0.51, "Sn 5s": 0.052, "Sn 5p": 0.41}}, "structure": {"cell": {"a": 4.475, "c": 10.711}, "sites": [["Sr", "2g", 0, 0.5, 0.2503], ["Rh", "1a", 0, 0, 0], ["Rh", "1b", 0.5, 0.5, 0], ["Rh", "2g", 0, 0.5, 0.624], ["Ga", "1c", 0.5, 0.5, 0.5], ["Sn", "1d", 0, 0, 0.5], ["Sn", "2g", 0, 0.5, 0.8718]], "relaxed_in": "r²SCAN", "starting_structure": "a calculated one from the Alexandria database"}, "ground_state": {"method": "r²SCAN", "program": "our DFT code", "energy_above_hull_meV_per_atom": 21, "magnetic_order": "none"}, "notes_on_the_results": {"notes": ["Within 1.5 eV of the Fermi level the density of states, per eV and atom and averaged over about 0.1 eV, is highest (1.21) at the lower end of that range. Within 1.5 eV of the Fermi level it is lowest (0.37) at the upper end of that range."]}, "run_times": {"this_property": ["Our DFT code, r²SCAN single point with density of states, 2 runs (10 atoms, 256 k-points, 1,350-point k-mesh for the density of states): 51 to 68 s each on 16 vCPUs (Intel Xeon).", "Of these, the runs added for the analysis of the shells (methods run: r²SCAN) used 18 vCPU-minutes.", "Of these, the runs added for the analysis of the Fermi level (methods run: r²SCAN) used 14 vCPU-minutes.", "A calculation may also rest on runs that weren't added for it."]}}